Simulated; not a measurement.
{"formula": "YSc6Hf2", "space_group": "P-6m2", "property": "relaxed structure and formation energy", "method": {"name": "r²SCAN", "program": "dft", "known_error": "On alloys and other crystals with few anions or none in our tests, it missed measured formation enthalpies by 0.05 eV per atom and volumes by 1.5% on average. Its competing phases and elements may have used any of our builds. Put on one zero, their energies agreed within 0.13 meV per atom in nine of ten, but about one magnetic run in fifty ended in another state."}, "notes": ["A learned potential took the relaxation's first steps, and DFT finished it. No distortion of lower symmetry was looked for, except any that an order of spins or orbitals brings, so the crystal may be unstable against one.", "The values with spin–orbit coupling rest on a further run, with no atom moved and the spins started along c. All the others leave it out.", "The hull is built from a list of measured and predicted phases of these elements, in the same method. Most of those were relaxed by a learned potential and then loosely by DFT, which in a few left the potential's cell as it was.", "In our tests the cohesive energies of 22 transition metals missed by 0.4 eV per atom on average, and a compound carries its elements' errors in proportion.", "The states at the Fermi level are averaged over about 0.1 eV.", "A label such as Sc1 counts that element's sites, in the structure's order.", "The formation energy is relative to hcp Y (ferromagnetic in r²SCAN, unlike the real metal; the moments lower that metal by about 40 meV per Y atom), hcp Sc (ferromagnetic in r²SCAN, unlike the real metal; the moments lower that metal by about 40 meV per Sc atom) and hcp Hf.", "Our list of phases has no other structure of this formula, so none was compared.", "r²SCAN can give a metal moments that are too large, or that the real one lacks, and can choose the wrong order."], "caution": "Some of these results are doubtful; see the notes after them.", "structure": {"cell": {"a": 3.3, "c": 24.05}, "sites": [["Y", "1a", 0, 0, 0], ["Sc", "2g", 0, 0, 0.2298], ["Sc", "2g", 0, 0, 0.436], ["Sc", "2h", "1/3", "2/3", 0.119], ["Hf", "2h", "1/3", "2/3", 0.3336]], "relaxed_in": "r²SCAN", "before_relaxation": {"source": "a calculated one from the Alexandria database", "space_group": "P-6m2", "cell": {"a": 3.293, "c": 23.859}, "sites": [["Y", "1a", 0, 0, 0], ["Sc", "2g", 0, 0, 0.228], ["Sc", "2g", 0, 0, 0.4359], ["Sc", "2h", "1/3", "2/3", 0.1182], ["Hf", "2h", "1/3", "2/3", 0.3329]]}}, "values": {"formation_energy_eV_per_atom": 0.065, "energy_above_hull_meV_per_atom": 66, "cohesive_energy_eV_per_atom": 4.49, "band_gap_eV": 0.0, "states_at_fermi_level_per_eV_per_atom": 0.73, "unenhanced_sommerfeld_coefficient_mJ_per_K2_per_mol_of_atoms": 1.73, "density_g_per_cm3": 5.24, "volume_Å3_per_atom": 25.2, "magnetic_order": "ferrimagnetic", "kind_of_order_is_decided_in_this_method": false, "net_moment_μB_per_formula_unit": 0.7, "formation_energy_with_spin_orbit_eV_per_atom": 0.062, "band_gap_with_spin_orbit_eV": 0.0, "states_at_fermi_level_with_spin_orbit_per_eV_per_atom": 0.74, "dimensions_of_bonding": 3, "is_polar": false, "nearest_neighbours_Å": {"Sc–Sc": 3.08, "Sc–Hf": 3.11, "Y–Y": 3.3}, "neighbours": {"Y": "6 Y at 3.30 Å and 6 Sc at 3.44 Å [anticuboctahedron]", "Sc1": "3 Hf at 3.14 Å and 9 Sc (3 at 3.27 and 6 at 3.30 Å) [anticuboctahedron]", "Sc2": "7 Sc (1 at 3.08 and 6 at 3.30 Å) and 3 Hf at 3.11 Å", "Sc3": "9 Sc (3 at 3.27 and 6 at 3.30 Å) and 3 Y at 3.44 Å [anticuboctahedron]", "Hf": "6 Sc (3 at 3.11 and 3 at 3.14 Å) and 6 Hf at 3.30 Å [anticuboctahedron]"}, "lowest_mixture_of_other_formulas": [{"formula": "Sc", "share_of_atoms": 0.622}, {"formula": "ScHf5", "space_group": "P-62m", "share_of_atoms": 0.267, "formation_energy_eV_per_atom": -0.006, "structure_is_from": "the Materials Project"}, {"formula": "Y", "share_of_atoms": 0.111}], "energy_above_that_mixture_meV_per_atom": 66}, "notes_on_the_results": {"notes": ["The magnetic order is undecided, since the lowest states are too close to rank with confidence."]}, "run_times": {"relaxation_and_ground_state": ["The learned potential PET-MAD, first guess at the structure, which DFT may not use (9 atoms): 13 s on 4 vCPUs (AMD EPYC).", "r²SCAN single point, 36 runs (9 atoms): from 15 s (288 k-points, light settings) to 68 s (288 k-points, spin-polarised, light settings) on 4 vCPUs (AMD EPYC), summing to 27 min.", "r²SCAN single point, 22 runs (spin-polarised): from 24 s (18 atoms, 144 k-points, light settings) to 2.5 min (36 atoms, 72 k-points, light settings) on 16 vCPUs (AMD EPYC), summing to 20 min.", "r²SCAN relaxation, 4 runs (spin-polarised): from 27 s (9 atoms, 242 k-points, 5 steps) to 2.0 min (18 atoms, 225 k-points, 5 steps) on 16 vCPUs (AMD EPYC), summing to 3.6 min.", "r²SCAN single point with band energies (9 atoms, 450 k-points, bands at 131 k-points, spin-polarised): 42 s on 16 vCPUs (AMD EPYC).", "r²SCAN single point with density of states (9 atoms, 144 k-points, 1,152-point k-mesh for the density of states, spin-polarised): 14 s on 16 vCPUs (AMD EPYC).", "r²SCAN+SOC single point with density of states (9 atoms, 144 k-points, 1,152-point k-mesh for the density of states): 92 s on 16 vCPUs (AMD EPYC).", "Together these used 8.7 vCPU-hours."]}}